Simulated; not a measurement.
{"formula": "ZnIn2F4", "space_group": "I4/mmm", "property": "band gap under pressure", "method": {"name": "r²SCAN, from cells of slightly less and more volume with the shape and atoms relaxed, at 0 K", "program": "dft", "known_error": "In our tests of r²SCAN on nine mostly stiff crystals without moments, the gap's dE/d ln V was on average 1.0 eV from the measured one and its dE/dP 7 meV per GPa, though a soft crystal's error per GPa can be many times that."}, "notes": ["The remaining notes are on the crystal's structure and ground state.", "The gap of a halide in r²SCAN is typically 25 to 35% too narrow, by our tests."], "caution": "Some of these results are doubtful; see the notes after them.", "values": {"gap_slope_with_pressure_meV_per_GPa": -125, "gap_slope_with_log_volume_eV": 3.63, "least_direct_gap_slope_with_log_volume_eV": 3.41, "hydrostatic_bulk_modulus_GPa": 28.9}, "structure": {"cell": {"a": 4.061, "c": 14.239}, "sites": [["Zn", "2a", 0, 0, 0], ["In", "4e", 0, 0, 0.3526], ["F", "4c", 0, 0.5, 0], ["F", "4e", 0, 0, 0.1398]], "relaxed_in": "r²SCAN", "starting_structure": "a calculated one from the Alexandria database"}, "ground_state": {"method": "r²SCAN", "program": "dft", "energy_above_hull_meV_per_atom": 107, "band_gap_eV": 2.86, "magnetic_order": "none"}, "notes_on_the_results": {"notes": ["With 2% less and more volume (steps of 0.02 in ln V), and the shape and atoms relaxed, the pressure changes by +0.67 and −0.49 GPa, which is a bulk modulus of 28.9 GPa. Each 1% of volume changes a by 0.10% and c by 0.80%.", "The r²SCAN gap changes by −73 meV when squeezed and by +72 meV when stretched, so dE/d ln V is 3.63 eV and dE/dP is −125.4 meV per GPa.", "The least direct gap changes by −68 meV when squeezed and by +69 meV when stretched, so its dE/d ln V is 3.41 eV and its dE/dP is −118.1 meV per GPa.", "A small strain leads to a lower energy, so the structure may be unstable, and these results are for it with its symmetry kept."]}, "run_times": {"this_property": ["r²SCAN relaxation in a fixed cell, 7 runs (7 atoms, 400 k-points): from 13 s (1 step) to 26 s (4 steps) on 4 vCPUs (Intel Xeon), summing to 2.3 min.", "r²SCAN single point with band energies, 3 runs (7 atoms, 72 k-points, bands at 43 k-points): 9 to 10 s each on 4 vCPUs (Intel Xeon), summing to 29 s.", "Together these used 11 vCPU-minutes."]}}